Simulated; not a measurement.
{"formula": "Al3BC", "space_group": "P6_3/mmc", "property": "Seebeck coefficient against doping and temperature", "of": {"carriers": "holes"}, "method": {"name": "Boltzmann equation at a constant relaxation time, on r²SCAN's bands with spin–orbit coupling", "program": "The DFT code and BoltzTraP2 26.3.1", "known_error": "In our tests on 18 doped crystals with gaps under 1 eV in r²SCAN, it missed 76 measured coefficients by 24 μV/K in the median, and nine in ten by under 100. Our checks add no k-points between the lines that a note describes, so a value can occasionally be off by several times what they show, above all where many bands cross near an edge, as in a supercell."}, "notes": ["Each mass is that of one parabolic band with as many holes and the same conductivity or Seebeck coefficient. Those are of the holes alone, and count the undoped crystal's own among them.", "The values without an axis are for grains of all orientations side by side.", "While one sign of carrier conducts, the coefficient depends on how the relaxation time changes with energy, and not on its length. The second set of values has scattering in proportion to the density of states, which in doped crystals missed measurements by more, nearly always falling short, and sometimes had the wrong sign.", "The highest power factor is sought among the dopings of 10¹⁷ to 10²¹ per cm³ that give the coefficient the carriers' own sign, and leave the Fermi level within 0.5 eV of the gap.", "Doping only moves the Fermi level in the static crystal's bands, which is crude at 10²¹ per cm³. Phonon drag and polarons are left out, and whether the crystal can be so doped or so heated isn't calculated."], "caution": "Some of these results are doubtful; see the notes after them.", "values": {"net_doping_per_cm3": [1e+18, 1e+19, 1e+20, 1e+21], "seebeck_coefficient_microvolt_per_K": {"300 K": [533, 337, 156, 39], "600 K": [607, 429, 237, 74], "900 K": [19, 433, 281, 101]}, "seebeck_coefficient_with_scattering_by_density_of_states_microvolt_per_K": {"300 K": [482, 287, 113, 34], "600 K": [530, 381, 195, 63], "900 K": [-218, 339, 245, 84]}, "seebeck_coefficient_by_axis_microvolt_per_K": {"a": {"300 K": [534, 338, 157, 39], "600 K": [611, 430, 238, 74], "900 K": [73, 440, 282, 101]}, "c": {"300 K": [518, 321, 139, null], "600 K": [521, 400, null, null], "900 K": [-395, null, null, null]}}, "conductivity_over_relaxation_time_1e18_per_ohm_m_s": {"300 K": [0.049, 0.49, 5.0, 49], "600 K": [0.05, 0.49, 4.9, 49], "900 K": [0.19, 0.52, 4.9, 48]}, "conductivity_over_relaxation_time_by_axis_1e18_per_ohm_m_s": {"a": {"300 K": [0.07, 0.7, 7.1, 72], "600 K": [0.072, 0.71, 7.1, 71], "900 K": [0.26, 0.74, 7.1, 70]}, "c": {"300 K": [0.0078, 0.078, 0.73, null], "600 K": [0.007, 0.066, null, null], "900 K": [0.067, null, null, null]}}, "undoped_seebeck_coefficient_microvolt_per_K": {"300 K": -446, "600 K": -224, "900 K": -154}, "undoped_seebeck_coefficient_with_scattering_by_density_of_states_microvolt_per_K": {"300 K": -895, "600 K": -472, "900 K": -321}, "undoped_seebeck_coefficient_by_axis_microvolt_per_K": {"a": {"300 K": -346, "600 K": -163, "900 K": -105}, "c": {"300 K": -1019, "600 K": -590, "900 K": -460}}, "undoped_conductivity_over_relaxation_time_1e18_per_ohm_m_s": {"300 K": 4.7e-06, "600 K": 0.012, "900 K": 0.2}, "undoped_conductivity_over_relaxation_time_by_axis_1e18_per_ohm_m_s": {"a": {"300 K": 6e-06, "600 K": 0.015, "900 K": 0.26}, "c": {"300 K": 2.1e-06, "600 K": 0.005, "900 K": 0.086}}, "undoped_carriers_of_each_sign_per_cm3": {"300 K": 31000000000000.0, "600 K": 7.8e+16, "900 K": 1.4e+18}, "fermi_level_below_the_valence_band_top_eV": {"300 K": [-0.09, -0.03, 0.05, 0.26], "600 K": [-0.24, -0.12, 0.01, 0.26], "900 K": [-0.36, -0.23, -0.04, 0.25]}, "conductivity_mass_in_electron_masses": {"300 K": [0.57, 0.57, 0.57, 0.57], "600 K": [0.57, 0.57, 0.57, 0.58], "900 K": [0.57, 0.57, 0.57, 0.58]}, "seebeck_mass_in_electron_masses": {"300 K": [1.4, 1.4, 1.4, 1.3], "600 K": [1.4, 1.4, 1.4, 1.3], "900 K": [1.4, 1.4, 1.4, 1.2]}, "highest_power_factor_over_relaxation_time_1e10_W_per_m_K2_s": {"300 K": 13, "600 K": 35, "900 K": 57}, "doping_at_that_power_factor_per_cm3": {"300 K": 2e+20, "600 K": 4e+20, "900 K": 5e+20}, "seebeck_coefficient_at_that_power_factor_microvolt_per_K": {"300 K": 107, "600 K": 142, "900 K": 155}, "gap_of_these_bands_eV": 0.7}, "structure": {"cell": {"a": 3.486, "c": 11.474}, "sites": [["Al", "2b", 0, 0, 0.25], ["Al", "4f", "1/3", "2/3", 0.0757], ["B", "2a", 0, 0, 0], ["C", "2c", "1/3", "2/3", 0.25]], "relaxed_in": "r²SCAN", "starting_structure": "a calculated one from the Materials Project"}, "ground_state": {"method": "r²SCAN", "program": "dft", "energy_above_hull_meV_per_atom": 8, "magnetic_order": "none"}, "notes_on_the_results": {"notes": ["The undoped crystal's own electrons and holes change the coefficient by 10 μV/K or more up to 10¹⁸ per cm³ at 600 K and up to 10¹⁹ at 900 K, and the second set's often at heavier doping and lower temperature too. Those values hang on the gap, and on giving electrons and holes the same relaxation time. r²SCAN usually makes a gap too narrow. HSE06 gives these bands a gap of 0.99 eV.", "The bands have a gap of 0.70 eV, against a gap of 0.70 eV without spin–orbit coupling.", "Within 0.3 eV of their top, the valence bands have maxima at Γ (one valley, shared by 2 bands) and at A (one valley, 0.08 eV lower). Valleys with a barrier of under 15 meV between them count as one. Where two bands cross, the interpolation can make the crossing look like a valley.", "The sums count the calculated bands' states within 1.2 eV of the band edges, with BoltzTraP2's limit on the Fermi function's argument (fd._FD_XMAX) set to 60. For the second set, our script finds the mean squared velocity at each energy in bins of 0.005 meV, on up to eight randomly shifted k-meshes.", "BoltzTraP2 interpolated the bands from 286 k-points that symmetry leaves distinct, and misses further points near the edges by about 2 meV. The crystal's lattice planes lie up to 11.5 Å apart, so each k-point near a band edge was put on a line of 16 across the zone, at right angles to those planes. As a check, the sums were repeated with lines of half as many, and with a Fourier series that is smoother from one line to the next, each time with other random shifts. That changes the given tables of Seebeck coefficients and conductivities by 5% or less, with a coefficient's size taken as at least 86 μV/K and at most 500. Any that it changes by over 5%, or doesn't give, is null, as is an axis's coefficient wherever its conductivity is. So is any mass or power factor that rests on one, or itself changes by over 10%, or whose best doping isn't settled.", "The undoped values hang on the gap, and the coefficient above all on the assumption that electrons and holes have the same relaxation time. At 300 and 600 K they hold only for a perfect crystal, since a real one's defects can outnumber so few carriers.", "The remaining notes are on the crystal's structure and ground state.", "The crystal lies 8 meV per atom above another structure of this formula, one from our own calculations in space group Pnma.", "At its size, the gap in r²SCAN is typically 20 to 40% too narrow, by our tests, and can be under half the real one."]}, "run_times": {"this_property": ["r²SCAN+SOC single point with band energies, 3 runs (10 atoms, 243 k-points): from 8 s (bands at 42 k-points) to 11 s (bands at 102 k-points) on 16 vCPUs (Intel Xeon), summing to 30 s.", "r²SCAN+SOC single point with band energies (10 atoms, 243 k-points, bands at 140 k-points): 54 s on 4 vCPUs (Intel Xeon).", "BoltzTraP2, band interpolation and Boltzmann transport, 3 runs (10 atoms, 8 bands): from 11 s to 19 s (both of those: 286 irreducible k-points) on 4 vCPUs (AMD EPYC), summing to 42 s.", "BoltzTraP2, band interpolation and search for valleys (10 atoms, 8 bands, 152 irreducible k-points): 4 s on 4 vCPUs (AMD EPYC).", "Together these used 15 vCPU-minutes."]}}